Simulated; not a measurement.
{"formula": "NbC", "space_group": "Fm-3m", "property": "the optical frequencies, with the atoms that move in each", "method": {"name": "lattice dynamics at Γ, starting from the crystal as relaxed in revPBE", "program": "our DFT code", "run_in": "revPBE", "as_run": ["Our DFT code calculated the vibrations at Γ by perturbation theory in revPBE, for the relaxed crystal."], "in_general": "The harmonic frequencies at the zone centre of the primitive cell are calculated in the ground state's own method and magnetic order, for a metal or an insulator. They leave out the longitudinal shift, anharmonicity and the rest of the zone, so they can't show that a crystal is stable. Against 15 or more crystals' measurements, r²SCAN's and HSE06's highest frequency was typically 2 or 3% off, more if soft. Our DFT code gives the force constants, or VASP the forces on displaced atoms, from which our own scripts take them. The scripts impose the crystal's symmetry and the acoustic sum rule, and find the modes."}, "notes": ["Our DFT code calculated the vibrations at Γ by perturbation theory in revPBE, for the relaxed crystal."], "values": {"lowest_optical_vibration_at_Γ_in_cm⁻¹": 508, "highest_vibration_at_Γ_without_the_longitudinal_shift_in_cm⁻¹": 508}, "structure": {"cell": {"a": 4.499}, "sites": [["Nb", "4a", 0, 0, 0], ["C", "4b", 0.5, 0.5, 0.5]], "relaxed_in": "revPBE", "starting_structure": "a measured one from the Crystallography Open Database"}, "notes_on_the_results": {"notes": ["Optical vibrations at Γ in cm⁻¹: 508 (×3). Its kinetic energy is 89% C and 11% Nb.", "Each element's frequency in cm⁻¹, if one of its atoms moved in every primitive cell, all in step, with the other atoms held, as a root mean square over sites and directions: Nb 172 and C 478. That leaves out the forces between an atom and its own copies, the nearest 3.2 Å away, so an atom that moved alone could be far faster. The root mean square of all the frequencies at Γ, with the three acoustic ones as zero, is 359 cm⁻¹."]}, "run_times": {"this_calculation": ["Our DFT code, revPBE DFPT Γ-point phonons with their ground state (2 atoms, 21×21×21 k-mesh): 47 s on 4 vCPUs (Intel Xeon)."]}}